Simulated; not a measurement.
{"formula": "KOs2O6", "space_group": "Fd-3m", "property": "sound speeds, the Debye temperature, and rough estimates of the thermal conductivity", "method": {"name": "Christoffel's equation for sound, starting from the crystal as relaxed in rev-vdW-DF2", "program": "VASP 6.6.1", "run_in": "rev-vdW-DF2", "by_quantity": ["Debye temperature, longitudinal speed of sound, transverse speed of sound: rev-vdW-DF2, from the elastic constants"], "in_general": "The elastic constants, from strained cells in the ground state's own method, give the speeds and the Debye temperature. Cahill's model gives the conductivity of a glass, and Slack's formula a rough one for the crystal, with no scattering calculated and the anharmonicity guessed from Poisson's ratio. In our test on 51 measured crystals, with r²SCAN's elastic constants, Slack's was typically off by a factor of 2.6, either way. The ground state's own program gives the stresses. Our own scripts fit the elastic constants to them, and apply the published formulas."}, "structure": {"origin_choice": 2, "cell": {"a": 10.14}, "sites": [["K", "8a", 0.125, 0.125, 0.125], ["Os", "16d", 0.5, 0.5, 0.5], ["O", "48f", 0.4338, 0.125, 0.125]], "relaxed_in": "rev-vdW-DF2", "starting_structure": "a measured one from the Crystallography Open Database"}, "values": {"longitudinal_sound_speed_of_a_polycrystal_in_km/s": 6.05, "shear_sound_speed_of_a_polycrystal_in_km/s": 3.51, "Debye_mean_of_the_sound_speeds_in_km/s": 3.89, "highest_sound_speed_in_any_direction_in_km/s": 6.25, "lowest_sound_speed_in_any_direction_in_km/s": 3.17, "acoustic_impedance_of_a_polycrystal_in_MRayl": 39.7, "Debye_temperature_from_the_elastic_constants_in_K": 475, "least_lattice_thermal_conductivity_at_300_K_by_Cahill's_model_in_W/(m_K)": 1.05, "lattice_thermal_conductivity_at_300_K_by_Slack's_formula_in_W/(m_K)": null}, "notes_on_the_results": {"notes": ["Sound, from the elastic constants by VASP's rev-vdW-DF2: in a polycrystal 6.05 km/s lengthwise and 3.51 in shear, from a bulk modulus of 132 GPa, a shear modulus of 81.1 GPa and a density of 6.57 g/cm³. Its acoustic impedance is 39.7 MRayl.", "The three waves' speeds in km/s are 5.79, 3.77 and 3.77 along a. Over all directions they range from 3.17 to 6.25.", "Debye temperature: 475 K, from a mean speed of 3.89 km/s, which is over the single crystal's directions and weights the slowest waves most.", "Cahill's model gives 1.05 W/(m K) at 300 K for the conductivity that its lattice would have as a glass, which is roughly the least that it could have.", "In rev-vdW-DF2 it is a metal, whose electrons carry and scatter heat, so Slack's estimate is left out."]}, "run_times": {"this_calculation": ["The learned potential PET-OMat, finite-difference Hessian to precondition DFT's relaxation, 2 runs (18 atoms): 12 s each on 4 vCPUs (AMD EPYC).", "VASP, rev-vdW-DF2 relaxation in a fixed cell for the elastic constants, 2 runs (18 atoms, 8×8×8 k-mesh, 5 steps): 16 to 22 min each on 32 vCPUs (AMD EPYC).", "Together these used 20 vCPU-hours."]}}